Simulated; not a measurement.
{"material": "amorphous SiO₂/largely crystalline HfO₂ with an oxide layer of 75% Pr and 25% Ba", "family": "dipole layers between amorphous silica and largely crystalline hafnia", "design": {"dopant": "Ba", "codopant": "Pr", "share": 75}, "added_cations_1e14_per_cm2": {"Ba": 1.81, "Pr": 5.44}, "method": "Learned potentials made this structure. NEP89 quenched the two films, and PET-MAD relaxed them, and then, with every mass set to 25 u, melted the middle of the stack at 5000 K, held it at 3200 K for 4.5 ps, cooled it to 1400 K in 9 ps and then to 100 K, and relaxed it. r²SCAN in our DFT code at 500 eV (PAW, Γ point, dipole correction) then relaxed it for up to 12 steps, towards 0.12 eV/Å. Atoms tagged 0 stayed where the potentials put them, and those tagged 2 moved as one body. The undoped stacks' and crystalline oxides' values were calculated beforehand in our DFT code, with the same PAW files. A threshold shift is the vacuum step of a blank, which is the same stack with a layer of HfO₂, less this stack's. The learned potential is poor for open 4f shells, so it melted La in place of Pr, and only the DFT relaxation tells the two apart. There Pr is trivalent, with its 4f electrons held in the core, so their levels are left out of the gap.", "check_against_measurements": "This method missed its check: for six elements, differences between mean shifts were 0.32 V off, where 0.25 was allowed and predicting no change gives 0.44. That supports a large change's direction, and not its size. The other quantities are unchecked. No measured shift was compared for Ba. No measured shift was compared for Pr.", "limits": "There is no silicon channel, gate metal or fixed charge, and the layer was put at the interface by hand. The potentials have no explicit long-range electrostatics. PET-MAD's energies favour large dipoles more than r²SCAN's do, so it probably exaggerates differences between layers. The slab's free faces can set its gap. The melt's height is fixed by an assumed volume for each oxide, which the added thickness mostly repeats.", "note": "This is one small glass. Its step scatters from glass to glass by 0.6 to 1.2 V, depending on the layer, so only the mean of many is a prediction. A state's shares are as our DFT code divides it among the atoms, and another division would give other shares.", "caution": "Some of these results are doubtful; see the notes after them.", "zero_of_the_shifts": "The blank only adds HfO₂ to HfO₂, which should shift nothing, yet its vacuum step lies 0.26 ± 0.05 V from that of the stack with no layer, for an unknown cause. So the zero of these shifts is unsure by about that much, and those from the blank were mostly more negative than the measured ones.", "threshold_shift_of_all_cells_V": {"mean": -0.905, "standard_error": 0.081, "cells": 128, "mean_from_the_stack_with_no_layer": -0.641}, "r2SCAN": {"vacuum_step_hafnia_less_silica_eV": -0.939, "slab_gap_eV": 3.818, "highest_filled_state_shares": {"O": 0.95, "Si": 0.02, "Hf": 0.01, "Pr": 0.02, "Ba": 0.0}, "lowest_empty_state_shares": {"O": 0.44, "Si": 0.0, "Hf": 0.53, "Pr": 0.02, "Ba": 0.01}, "threshold_shift_V": -0.152, "largest_force_left_eV_per_angstrom": 0.083, "dopants": {"Ba": {"effective_coordination_number": 6.01, "oxygen_bond_angstrom": 2.781, "share_of_its_oxygens_on_Si": 0.71, "share_of_its_oxygens_on_Hf": 0.36}, "Pr": {"effective_coordination_number": 5.5, "oxygen_bond_angstrom": 2.438, "share_of_its_oxygens_on_Si": 0.52, "share_of_its_oxygens_on_Hf": 0.65}}, "Si_O_Si_bridges": 40, "oxygens_on_one_Si": 18, "O_O_bonds": 0}, "structure_from_the_learned_potentials": {"cell_angstrom": [10.5, 10.5, 30.0], "elements": "O O O Si O O Si Si O O O O O O Si O O Si Si O O O Si O O Si Si Si Si O O O Si Si O O O O O O O O O Si O Si O O O O O O Si Si Si O Si O Si O Si O O Si O Si Si O O O O O O O Hf Hf O O O Hf O O O Hf O Hf Hf O O O O Hf O Hf O O Hf O Hf O Hf O O Hf O Hf O O O O O O Hf O O O O Hf Hf Hf O O O O O Hf O Hf O O O Hf Hf Hf O O Hf O Hf O O O O O Pr Pr O O O O Pr O O Ba O O Pr Ba O O Pr O Pr", "tags": "0101010001001100011110011111000000101000011100110011001110000000111100112121111221111222211111112111122221221222211122112221111212112112212211211111111111111111111", "positions_angstrom": [[1.491, 1.993, 9.07], [3.208, 2.866, 11.045], [9.067, 2.102, 5.565], [7.526, 9.796, 11.636], [9.126, 8.83, 7.722], [1.464, 2.283, 13.549], [10.117, 4.784, 8.446], [3.852, 3.66, 6.734], [1.049, 8.034, 7.789], [8.564, 8.66, 12.093], [8.272, 7.332, 5.722], [5.706, 0.946, 8.292], [7.354, 2.142, 9.98], [0.188, 10.167, 9.299], [5.2, 6.271, 7.348], [8.322, 10.027, 5.527], [3.523, 3.583, 8.294], [0.618, 1.03, 10.082], [1.548, 0.748, 12.98], [0.947, 6.225, 11.961], [8.672, 5.631, 15.456], [2.605, 4.09, 5.821], [10.39, 8.672, 8.725], [2.94, 0.105, 13.564], [0.816, 5.734, 14.448], [8.324, 2.142, 11.299], [3.329, 9.137, 14.215], [1.028, 6.212, 10.346], [1.323, 4.971, 6.196], [8.034, 4.657, 5.918], [4.728, 7.453, 6.342], [4.507, 6.543, 8.796], [7.152, 0.854, 9.043], [3.943, 8.838, 6.638], [4.58, 8.431, 10.584], [4.949, 4.838, 6.644], [10.132, 5.06, 10.006], [9.481, 3.463, 7.742], [6.614, 1.457, 5.846], [8.233, 0.871, 7.824], [0.058, 4.29, 5.456], [7.31, 10.015, 10.005], [1.467, 0.52, 11.386], [3.668, 7.795, 9.421], [1.112, 4.947, 7.824], [1.286, 8.006, 6.176], [9.83, 1.84, 10.71], [2.008, 4.771, 10.177], [4.82, 10.1, 6.211], [6.773, 6.34, 7.609], [3.207, 3.963, 17.06], [10.315, 7.536, 9.914], [9.26, 3.594, 6.125], [5.319, 1.043, 6.701], [2.58, 3.281, 9.628], [3.8, 8.117, 13.052], [5.12, 8.07, 12.081], [9.29, 6.03, 7.807], [9.034, 8.709, 6.098], [0.013, 8.662, 5.448], [8.076, 6.075, 6.725], [2.578, 8.879, 5.788], [1.52, 6.485, 5.699], [8.101, 0.973, 6.201], [7.892, 0.798, 12.197], [4.304, 4.578, 15.979], [10.259, 4.96, 15.424], [2.289, 7.266, 10.006], [3.565, 8.89, 8.217], [4.25, 2.17, 6.305], [6.114, 9.389, 12.43], [2.339, 6.12, 18.732], [6.926, 5.494, 23.845], [7.842, 2.382, 18.466], [4.214, 5.732, 23.945], [6.678, 0.668, 18.407], [8.174, 7.411, 19.29], [3.381, 0.946, 20.439], [0.094, 5.852, 16.931], [4.33, 1.829, 23.985], [8.238, 0.38, 23.987], [6.275, 0.204, 20.483], [5.841, 4.084, 16.506], [9.205, 8.929, 20.107], [1.74, 2.531, 18.652], [6.995, 7.422, 23.159], [1.432, 3.688, 22.376], [5.292, 7.444, 24.378], [0.012, 3.612, 23.964], [0.414, 3.549, 16.277], [8.444, 1.561, 14.947], [1.298, 4.482, 17.924], [8.52, 10.36, 18.901], [4.594, 9.682, 20.315], [8.442, 1.412, 21.627], [10.402, 7.204, 20.465], [9.588, 9.202, 23.78], [2.428, 7.219, 21.017], [3.793, 5.925, 20.256], [5.913, 6.705, 12.16], [8.949, 5.642, 20.118], [8.054, 8.18, 24.552], [8.341, 6.305, 22.014], [9.204, 5.231, 23.539], [5.721, 2.078, 22.552], [3.498, 2.666, 19.528], [2.744, 2.238, 22.903], [4.924, 5.519, 22.13], [5.208, 2.168, 18.51], [2.36, 5.144, 23.382], [3.008, 0.121, 24.144], [8.513, 9.135, 22.07], [6.416, 4.0, 22.397], [7.317, 4.275, 20.618], [3.289, 9.492, 21.891], [0.025, 5.146, 21.941], [10.287, 6.891, 24.025], [4.203, 9.058, 23.614], [0.743, 9.228, 16.479], [10.367, 1.9, 14.994], [4.661, 3.779, 24.459], [5.522, 0.139, 24.105], [8.049, 3.419, 23.443], [9.692, 3.751, 14.286], [0.609, 9.801, 20.175], [6.57, 3.91, 18.443], [2.693, 4.112, 20.78], [9.415, 1.924, 23.322], [7.999, 3.476, 12.105], [0.236, 0.474, 23.932], [6.452, 0.575, 16.449], [8.711, 7.013, 17.116], [6.858, 0.239, 22.479], [1.447, 7.984, 19.333], [7.096, 8.057, 16.575], [2.907, 7.472, 23.84], [1.717, 0.342, 22.411], [7.984, 5.306, 18.173], [1.324, 6.949, 22.633], [5.828, 8.893, 22.212], [0.479, 1.941, 21.745], [4.858, 4.502, 19.381], [0.866, 8.918, 22.748], [4.918, 10.002, 18.372], [4.748, 7.919, 17.192], [9.945, 1.794, 19.49], [10.295, 4.285, 19.34], [4.497, 9.401, 15.276], [4.247, 6.167, 15.907], [0.266, 0.113, 13.766], [7.434, 9.81, 14.994], [4.651, 7.669, 19.695], [9.591, 8.431, 15.532], [3.884, 1.379, 16.188], [1.927, 8.6, 14.879], [2.317, 8.869, 17.731], [2.424, 4.351, 12.768], [7.754, 6.245, 10.587], [4.099, 3.835, 14.534], [0.534, 0.667, 16.516], [0.084, 7.771, 13.403], [10.272, 8.278, 18.059], [7.472, 3.697, 14.404]]}, "structure_after_r2SCAN": {"cell_angstrom": [10.5, 10.5, 30.0], "elements": "O O O Si O O Si Si O O O O O O Si O O Si Si O O O Si O O Si Si Si Si O O O Si Si O O O O O O O O O Si O Si O O O O O O Si Si Si O Si O Si O Si O O Si O Si Si O O O O O O O Hf Hf O O O Hf O O O Hf O Hf Hf O O O O Hf O Hf O O Hf O Hf O Hf O O Hf O Hf O O O O O O Hf O O O O Hf Hf Hf O O O O O Hf O Hf O O O Hf Hf Hf O O Hf O Hf O O O O O Pr Pr O O O O Pr O O Ba O O Pr Ba O O Pr O Pr", "tags": "0101010001001100011110011111000000101000011100110011001110000000111100112121111221111222211111112111122221221222211122112221111212112112212211211111111111111111111", "positions_angstrom": [[1.491, 1.993, 9.07], [3.226, 2.886, 11.034], [9.067, 2.102, 5.565], [7.66, 9.804, 11.565], [9.126, 8.83, 7.722], [1.616, 2.547, 13.418], [10.117, 4.784, 8.446], [3.852, 3.66, 6.734], [1.049, 8.034, 7.789], [8.756, 8.735, 12.024], [8.272, 7.332, 5.722], [5.706, 0.946, 8.292], [7.324, 2.135, 9.995], [0.178, 10.164, 9.322], [5.2, 6.271, 7.348], [8.322, 10.027, 5.527], [3.523, 3.583, 8.294], [0.593, 1.055, 10.074], [1.724, 0.989, 12.941], [0.926, 6.254, 11.913], [8.878, 6.093, 15.154], [2.605, 4.09, 5.821], [10.39, 8.672, 8.725], [3.18, 0.387, 13.355], [1.115, 6.066, 14.366], [8.323, 2.183, 11.293], [3.53, 9.417, 14.029], [1.053, 6.232, 10.315], [1.323, 4.971, 6.196], [8.034, 4.657, 5.918], [4.728, 7.453, 6.342], [4.507, 6.543, 8.796], [7.152, 0.854, 9.043], [3.943, 8.838, 6.638], [4.696, 8.479, 10.501], [4.949, 4.838, 6.644], [10.174, 5.04, 9.999], [9.481, 3.463, 7.742], [6.614, 1.457, 5.846], [8.233, 0.871, 7.824], [0.058, 4.29, 5.456], [7.384, 10.01, 9.962], [1.395, 0.567, 11.419], [3.705, 7.813, 9.422], [1.112, 4.947, 7.824], [1.286, 8.006, 6.176], [9.816, 1.901, 10.668], [2.06, 4.82, 10.143], [4.82, 10.1, 6.211], [6.773, 6.34, 7.609], [3.493, 4.35, 17.014], [10.337, 7.517, 9.885], [9.26, 3.594, 6.125], [5.319, 1.043, 6.701], [2.586, 3.291, 9.629], [3.884, 8.301, 12.919], [5.22, 8.126, 12.001], [9.29, 6.03, 7.807], [9.034, 8.709, 6.098], [0.013, 8.662, 5.448], [8.076, 6.075, 6.725], [2.578, 8.879, 5.788], [1.52, 6.485, 5.699], [8.101, 0.973, 6.201], [7.96, 0.806, 12.18], [4.493, 4.97, 15.82], [10.435, 5.38, 15.256], [2.327, 7.318, 10.046], [3.565, 8.89, 8.217], [4.25, 2.17, 6.305], [6.268, 9.386, 12.363], [2.542, 6.759, 18.363], [7.082, 6.104, 23.464], [8.134, 2.928, 18.038], [4.369, 6.341, 23.564], [6.925, 1.243, 18.01], [8.416, 7.971, 18.939], [3.655, 1.566, 19.93], [0.226, 6.343, 16.722], [4.486, 2.439, 23.603], [8.393, 0.99, 23.606], [6.502, 0.773, 20.084], [6.082, 4.606, 16.249], [9.4, 9.516, 19.764], [1.887, 3.077, 18.394], [7.151, 8.032, 22.778], [1.587, 4.297, 21.995], [5.448, 8.054, 23.997], [0.167, 4.222, 23.583], [0.568, 4.019, 16.159], [8.713, 1.885, 14.708], [1.468, 5.052, 17.74], [8.719, 10.861, 18.478], [4.791, 10.322, 19.902], [8.608, 2.005, 21.259], [10.629, 7.825, 20.147], [9.744, 9.812, 23.399], [2.638, 7.83, 20.674], [3.98, 6.528, 19.909], [5.927, 6.721, 12.115], [9.178, 6.219, 19.802], [8.21, 8.79, 24.17], [8.496, 6.914, 21.633], [9.36, 5.841, 23.158], [5.877, 2.688, 22.17], [3.723, 3.336, 19.086], [2.9, 2.848, 22.522], [5.08, 6.128, 21.749], [5.516, 2.745, 18.236], [2.515, 5.754, 23.001], [3.164, 0.731, 23.763], [8.669, 9.745, 21.689], [6.571, 4.61, 22.016], [7.541, 4.837, 20.276], [3.466, 10.154, 21.495], [0.174, 5.76, 21.567], [10.443, 7.501, 23.644], [4.359, 9.668, 23.233], [0.873, 9.818, 16.148], [10.574, 2.348, 14.908], [4.817, 4.389, 24.078], [5.677, 0.749, 23.724], [8.204, 4.028, 23.062], [9.91, 4.15, 14.132], [0.774, 10.454, 19.827], [6.846, 4.438, 18.211], [2.832, 4.746, 20.357], [9.571, 2.533, 22.94], [7.996, 3.53, 12.077], [0.392, 1.084, 23.551], [6.588, 1.232, 16.04], [8.898, 7.545, 16.822], [7.013, 0.848, 22.098], [1.672, 8.615, 18.98], [7.214, 8.523, 16.309], [3.063, 8.082, 23.459], [1.873, 0.952, 22.03], [8.21, 5.845, 17.864], [1.479, 7.559, 22.252], [5.984, 9.503, 21.83], [0.646, 2.55, 21.359], [5.113, 5.116, 19.094], [1.021, 9.528, 22.366], [5.175, 10.55, 17.953], [4.914, 8.35, 16.925], [10.239, 2.263, 19.04], [10.502, 4.821, 19.093], [4.762, 9.732, 15.002], [4.339, 6.542, 15.703], [0.59, 0.382, 13.966], [7.533, 10.216, 14.714], [4.815, 8.27, 19.325], [9.718, 8.886, 15.265], [4.033, 1.655, 16.043], [2.145, 8.919, 14.72], [2.51, 9.548, 17.385], [2.571, 4.574, 12.693], [7.898, 6.192, 10.73], [4.196, 4.126, 14.447], [0.574, 1.223, 16.543], [0.319, 7.996, 13.301], [10.511, 8.817, 17.724], [7.649, 3.97, 14.401]]}, "notes_on_the_results": {"known_limit": "Where our DFT code holds a lanthanide's 4f shell in the core, it uses pslibrary's PAW files with an added f projector. That projector was set by agreement with VASP, so a repeat in VASP isn't wholly independent. "}, "run_times": ["melt and quench of 2 cells with the learned potential PET-MAD, 64 runs (163 atoms): 4,009 to 5,451 s each on 4 vCPUs (AMD EPYC).", "r²SCAN relaxation in our DFT code, 128 runs (163 atoms): 138 to 1,197 s each on 16 vCPUs (AMD EPYC, Intel Xeon).", "HSE06 single point in our DFT code, 4 runs (163 atoms): 580 to 788 s each on 16 vCPUs (AMD EPYC)."]}